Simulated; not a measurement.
{"formula": "BaBiMgF7", "space_group": "P2_1/c", "property": "Bader charges", "method": {"name": "r²SCAN, with Bader's analysis of the density", "program": "our DFT code", "known_error": "In our tests on over 100 crystals, our DFT code's and VASP's mean charges of an element differed by 0.01 e in the median, and by about 0.3 e at most, in perchlorates, where our DFT code's match a calculation with all the electrons."}, "notes": ["Sites are numbered by element in the order of the structure's list, and are given only where an element's atoms differ by 0.05 e or more.", "A Bader charge is not an oxidation state: in a salt it's usually smaller, and in an alloy it also counts how the atoms share the space.", "Our own script averages the atoms' charges, and gives any maximum of the density on a bond between two like atoms of a non-metal or metalloid to those atoms.", "The values leave out spin–orbit coupling.", "The remaining notes are on the crystal's structure and ground state.", "Without spin–orbit coupling, the gap in r²SCAN of a compound of Pb, Bi or Po can be far wider than the real one, as it is in PbTe and Bi₂Te₃.", "With spin–orbit coupling a gap in r²SCAN is usually too narrow, so it needn't be nearer the real one than the gap without."], "caution": "The crystal's structure or ground state is in some doubt; see the notes after the results.", "structure": {"cell": {"a": 5.595, "b": 10.859, "c": 9.663, "beta": 93.56}, "sites": [["Ba", "4e", 0.247, 0.155, 0.0262], ["Bi", "4e", 0.2745, 0.5785, 0.1382], ["Mg", "4e", 0.2067, 0.6483, 0.7937], ["F", "4e", 0.0037, 0.7096, 0.2268], ["F", "4e", 0.077, 0.1128, 0.5914], ["F", "4e", 0.0922, 0.551, 0.6383], ["F", "4e", 0.3178, 0.7292, 0.9707], ["F", "4e", 0.3535, 0.0016, 0.3845], ["F", "4e", 0.3948, 0.5198, 0.35], ["F", "4e", 0.478, 0.7492, 0.2254]], "relaxed_in": "r²SCAN", "starting_structure": "a calculated one from the Alexandria database"}, "values": {"mean_charges_e": {"Ba": 1.76, "Bi": 2.26, "Mg": 1.79, "F": -0.83}, "charges_of_unlike_sites_e": {"F1": -0.83, "F2": -0.84, "F3": -0.87, "F4": -0.83, "F5": -0.82, "F6": -0.79, "F7": -0.83}, "mean_basin_volumes_Å3": {"Ba": 24.2, "Bi": 16.4, "Mg": 4.5, "F": 14.5}}, "ground_state": {"method": "r²SCAN", "program": "our DFT code", "energy_above_hull_meV_per_atom": 43, "magnetic_order": "none"}, "notes_on_the_results": {"notes": ["The remaining notes are on the crystal's structure and ground state.", "The ground state's band edges weren't searched for again with spin–orbit coupling, so its gap with that may be too wide."]}, "run_times": {"this_property": ["Our DFT code, r²SCAN single point with Bader charges (40 atoms, 72 k-points): 26 s on 16 vCPUs (AMD EPYC)."]}}